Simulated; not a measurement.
{"formula": "LaSc2Pd4Zn", "space_group": "R-3m", "property": "relaxed structure and formation energy", "method": {"name": "r²SCAN", "program": "dft", "known_error": "On alloys and other crystals with few anions or none in our tests, it missed measured formation enthalpies by 0.05 eV per atom and volumes by 1.5% on average. Its competing phases and elements may have used any of our builds. Put on one zero, their energies agreed within 0.13 meV per atom in nine of ten, but about one magnetic run in fifty ended in another state."}, "notes": ["A learned potential took the relaxation's first steps, and DFT finished it. No distortion of lower symmetry was looked for, except any that an order of spins or orbitals brings, so the crystal may be unstable against one.", "The hull is built from a list of measured and predicted phases of these elements, in the same method. Most of those were relaxed by a learned potential and then loosely by DFT, which in a few left the potential's cell as it was.", "In our tests the cohesive energies of 22 transition metals missed by 0.4 eV per atom on average, and a compound carries its elements' errors in proportion.", "The states at the Fermi level are averaged over about 0.1 eV.", "A label such as Pd1 counts that element's sites, in the structure's order.", "Our list of phases has no other structure of this formula, so none was compared."], "structure": {"cell": {"a": 4.492, "c": 26.786}, "sites": [["La", "3a", 0, 0, 0], ["Sc", "6c", 0, 0, 0.2331], ["Pd", "6c", 0, 0, 0.1322], ["Pd", "6c", 0, 0, 0.4023], ["Zn", "3b", 0, 0, 0.5]], "relaxed_in": "r²SCAN", "before_relaxation": {"source": "a calculated one from the Alexandria database", "space_group": "R-3m", "cell": {"a": 4.545, "c": 26.445}, "sites": [["La", "3a", 0, 0, 0], ["Sc", "6c", 0, 0, 0.2341], ["Pd", "6c", 0, 0, 0.1307], ["Pd", "6c", 0, 0, 0.4001], ["Zn", "3b", 0, 0, 0.5]]}}, "values": {"formation_energy_eV_per_atom": -0.78, "energy_above_hull_meV_per_atom": 72, "cohesive_energy_eV_per_atom": 4.51, "band_gap_eV": 0.0, "states_at_fermi_level_per_eV_per_atom": 0.64, "unenhanced_sommerfeld_coefficient_mJ_per_K2_per_mol_of_atoms": 1.5, "density_g_per_cm3": 7.66, "volume_Å3_per_atom": 19.51, "magnetic_order": "none", "dimensions_of_bonding": 3, "is_polar": false, "nearest_neighbours_Å": {"Pd–Zn": 2.62, "Sc–Pd": 2.7, "La–Pd": 3.18}, "neighbours": {"La": "8 Pd (6 at 3.18 and 2 at 3.54 Å) and 6 Sc at 3.73 Å", "Sc": "7 Pd (1 at 2.70 and 6 at 2.73 Å), 3 Zn at 3.15 Å and 3 La at 3.73 Å", "Pd1": "4 Sc (1 at 2.70 and 3 at 2.73 Å), 3 Zn at 2.75 Å, 6 Pd (3 at 3.10 and 3 at 3.18 Å) and 1 La at 3.54 Å", "Pd2": "1 Zn at 2.62 Å, 3 Sc at 2.73 Å, 3 Pd at 3.10 Å and 3 La at 3.18 Å", "Zn": "8 Pd (2 at 2.62 and 6 at 2.75 Å) and 6 Sc at 3.15 Å"}, "lowest_mixture_of_other_formulas": [{"formula": "ScPd", "space_group": "Pm-3m", "share_of_atoms": 0.333, "formation_energy_eV_per_atom": -0.908, "structure_is_from": "the Materials Project"}, {"formula": "Sc2Pd5Zn", "space_group": "Pbam", "share_of_atoms": 0.333, "formation_energy_eV_per_atom": -0.894, "structure_is_by_analogy": true}, {"formula": "LaPdZn", "space_group": "Pnma", "share_of_atoms": 0.25, "formation_energy_eV_per_atom": -0.723, "structure_is_from": "the Materials Project"}, {"formula": "LaPd", "space_group": "Cmcm", "share_of_atoms": 0.083, "formation_energy_eV_per_atom": -0.844, "structure_is_from": "the Materials Project"}], "energy_above_that_mixture_meV_per_atom": 72}, "notes_on_the_results": {"notes": ["The formation energy is relative to double hcp La, hcp Sc (ferromagnetic in r²SCAN, unlike the real metal; the moments lower that metal by about 40 meV per Sc atom), fcc Pd (ferromagnetic in r²SCAN, unlike the real metal; the moments lower that metal by about 10 meV per Pd atom) and hcp Zn.", "No lower state came from starting with parallel or opposed spins."]}, "run_times": {"relaxation_and_ground_state": ["The learned potential PET-MAD, first guess at the structure, which DFT may not use (8 atoms): 22 s on 4 vCPUs (AMD EPYC).", "r²SCAN single point, 7 runs (8 atoms): from 9 s (64 k-points, spin-polarised) to 18 s (722 k-points) on 4 vCPUs (AMD EPYC), summing to 96 s.", "r²SCAN single point, 4 runs (16 atoms, 128 k-points, spin-polarised, light settings): 8 to 20 s each on 16 vCPUs (AMD EPYC), summing to 57 s.", "r²SCAN relaxation (8 atoms, 256 k-points, 6 steps): 21 s on 4 vCPUs (AMD EPYC).", "r²SCAN single point with band energies (8 atoms, 338 k-points, bands at 156 k-points): 10 s on 16 vCPUs (AMD EPYC).", "Together these used 27 vCPU-minutes."]}}